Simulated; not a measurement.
{"formula": "AlNS2Cl4", "space_group": "Pnma", "property": "Bader charges", "method": {"name": "r²SCAN+rVV10, with Bader's analysis of the density", "program": "our DFT code", "known_error": "In our tests on over 100 crystals, our DFT code's and VASP's mean charges of an element differed by 0.01 e in the median, and by about 0.3 e at most, in perchlorates, where our DFT code's match a calculation with all the electrons."}, "notes": ["A Bader charge is not an oxidation state: in a salt it's usually smaller, and in an alloy it also counts how the atoms share the space.", "Our own script averages the atoms' charges, and gives any maximum of the density on a bond between two like atoms of a non-metal or metalloid to those atoms.", "The remaining notes are on the crystal's structure and ground state.", "In a crystal of molecules, the gap in r²SCAN+rVV10 was typically 35 to 45% narrower than by G₀W₀ in our tests."], "structure": {"cell": {"a": 10.635, "b": 7.108, "c": 10.781}, "sites": [["Al", "4c", 0.1059, 0.25, 0.2157], ["N", "4c", 0.15, 0.25, 0.716], ["S", "4c", 0.1178, 0.25, 0.8507], ["S", "4c", 0.1788, 0.25, 0.5803], ["Cl", "4c", 0.2714, 0.25, 0.1014], ["Cl", "4c", 0.4458, 0.25, 0.4077], ["Cl", "8d", 0.1047, 0.007, 0.3327]], "relaxed_in": "r²SCAN+rVV10", "starting_structure": "a measured one from the Crystallography Open Database"}, "values": {"mean_charges_e": {"Al": 2.46, "N": -1.53, "S": 1.14, "Cl": -0.8}, "mean_basin_volumes_Å3": {"Al": 4.5, "N": 14.6, "S": 24.5, "Cl": 33.9}}, "ground_state": {"method": "r²SCAN+rVV10", "program": "our DFT code", "energy_above_hull_meV_per_atom": 123, "magnetic_order": "none"}, "notes_on_the_results": {"notes": ["The remaining notes are on the crystal's structure and ground state.", "Its volume ends 7% smaller than in the measured structure from which it began. The calculation leaves out thermal and zero-point expansion."]}, "run_times": {"this_property": ["Our DFT code, r²SCAN+rVV10 single point with Bader charges (32 atoms, 54 k-points): 34 s on 16 vCPUs (Intel Xeon)."]}}